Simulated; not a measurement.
{"title": "On amorphous AlF₃, one Al atom takes 3 Cl in exchange for the surface's halide", "sort": "ligand exchange", "process": "A model of a step in thermal atomic layer etching. Materials and reagents are varied systematically, so this pair needn't be a known or workable etch.", "surface": "amorphous AlF₃. The reacting atom is one of the top Al atoms, chosen for its low coordination. It starts with 5 F as neighbours, of which 1 F is terminal.", "notation": "Each energy is that of its equation's right side less the left, so it's negative where energy is released. What isn't in square brackets is a gas.", "series": [{"series": "On fluorides and fluorinated surfaces, a metal atom takes 3 Cl in exchange for the surface's halide", "what_changes": "the surface", "here": "amorphous AlF₃"}, {"series": "On surfaces of AlF₃, a metal atom takes 3 Cl in exchange for the surface's halide", "what_changes": "the face or the site", "here": "amorphous AlF₃"}, {"series": "On amorphous AlF₃, one Al atom takes 3 of an anionic ligand in exchange for the surface's halide", "what_changes": "the ligand", "here": "Cl"}, {"series": "On amorphous AlF₃, one Al atom takes one Cl after another", "what_changes": "their number", "here": 3}, {"series": "On fluorides and fluorinated surfaces, a metal atom takes as many Cl as its valence", "what_changes": "the surface", "here": "amorphous AlF₃"}], "method": {"slab": "The slab is the lowest of 16 melts that were quenched within about 25 ps by the learned potential PET-MAD with D3(BJ). Both its sides were relaxed in r²SCAN+rVV10 before its lowest atoms were held. For this record DFT relaxed all but the 46 held atoms of the slab's 104 (Al₂₆F₇₈), in a periodic cell of 11.80 by 11.80 Å at 90° (1.39 nm²) that is 30 Å high.", "dft": "Plane-wave PAW DFT in our DFT code, with a cutoff of 570 eV (around which the plane waves fade out), the Γ point alone, Gaussian smearing of 0.02 eV and a dipole correction. Each gas is one molecule in a box, at the same cutoff. Structures were converged on r²SCAN+rVV10's own forces, to 0.03 eV/Å unless a doubt says otherwise, by our optimiser, in which a learned potential only chooses the next point. Each energy is then a single point with a search for lower electronic states, magnetic ones included. The values in HSE06-D3(BJ), rev-vdW-DF2, RPBE and ωB97M-V are such single points on r²SCAN+rVV10's structures, and not those methods' own minima or saddles. RPBE has no dispersion term, so can put a state that dispersion binds, as it does a large adsorbed molecule, far too high.", "search": "Each changed surface was searched with the potential PET-MAD-S 1.6, learned from r²SCAN without spin, with D3(BJ) added, in 432 to 576 relaxations from random starts, short hot dynamics, ligands placed anew and hops of anions. Only forms in which every ligand is whole and bonded to the reacting atom, and no other metal atom has moved by over 1.6 Å, were counted. Those counts include a deeper search, from new starts and with more moves of anions, for the surface with 2 Cl on its Al atom and 2 F fewer, the surface with 3 Cl on its Al atom and 3 F fewer and the surface without its Al atom and 3 F. The vacancy was also searched without the limit on moves, which gained 0.1 eV at most. Molecules' shapes and spins were searched with the learned potential OrbMol-v2. DFT relaxed the lowest one or few of each, and its own lowest is given. A lower form may exist."}, "known_errors": ["This sort missed our check against the temperatures at which chlorosilanes and TiCl₄ begin to etch fluoride powders, which tests only an order. Over 17 cases, the energy of an atom's whole removal from one flat face in r²SCAN+rVV10 put 28 of 38 like pairs (74%) in the measured order, where the mark was 75% and chance gives 50%. Those cases rest on seven slabs, and no other ligand or sort of surface was tested.", "A search with twice the effort and another seed led DFT to a form of one of the changed surfaces over 0.1 eV lower in 11 of 46 repeated cases (by up to 1.33 eV). Those repeats were made without any deeper search. On halides, slabs with 1.5 to 2.1 times the atoms changed 12 cases' energies by 0.076 eV on average (2.1% of their mean size), and by at most 0.22. VASP, on the same structures and where it found the same total moments, changed 26 cases' energies by 0.035 eV on average (1.3% of their mean size), and by at most 0.18. A finer k-mesh changed 24 cases' energies by 0.007 eV on average (0.2% of their mean size), and by at most 0.08.", "With two or more ligands on the atom, one search alone can miss a far lower form. ", "Molecules and crystals passed our check of the changes between like cases, against measured or tabulated enthalpies, which include the vibrations that these energies lack. r²SCAN+rVV10's mean errors, with their shares of the enthalpies' mean size, were 0.17 eV (5%) for 19 sublimations of halides, 0.10 eV (9%) for 13 gaseous dimers and adducts, 0.31 eV (33%) for 9 gas reactions that each exchange two to four F for Cl (half of it from InF₃ alone) and 0.33 eV (35%) for 4 reactions that form gaseous acetylacetonates. In the first two groups its values mostly lie above the enthalpies. On r²SCAN+rVV10's structures the four shares were 4, 8, 50 and 52% in HSE06-D3(BJ); 11, 10, 39 and 46% in rev-vdW-DF2; 43, 42, 41 and 53% in RPBE; 4, 5, 35 and 24% in ωB97M-V.", "Energies are electronic ones, extrapolated to no smearing, with no zero-point, thermal or entropy terms and no spin–orbit coupling. They hold for this slab and coverage, and the slab's size wasn't varied for this case.", "These are differences between minima. No barrier was calculated, nor any decomposition of the ligands, and each gas is the one written molecule, though some would condense or form larger ones."], "doubts": ["An amorphous surface has many unlike sites, and this is one site of one small model."], "values": [{"quantity": "energy to take up the last ligand from its acid", "definition": "[the surface with 2 Cl on its Al atom and 2 F fewer] + HCl → [the surface with 3 Cl on its Al atom and 3 F fewer] + HF", "eV": {"r²SCAN+rVV10": 0.91, "HSE06-D3(BJ)": 0.74, "rev-vdW-DF2": 0.86, "RPBE": 0.98, "ωB97M-V": 0.86}, "agreement": "The 4 methods with dispersion agree on the sign, and span 0.17 eV, or 19% of r²SCAN+rVV10's value. RPBE, without dispersion, has the same sign as r²SCAN+rVV10."}, {"quantity": "energy for the atom to leave with its ligands", "definition": "[the surface with 3 Cl on its Al atom and 3 F fewer] → [the surface without its Al atom and 3 F] + AlCl₃", "eV": {"r²SCAN+rVV10": 3.34, "HSE06-D3(BJ)": 3.09, "rev-vdW-DF2": 2.79, "RPBE": 1.24, "ωB97M-V": 3.26}, "agreement": "The 4 methods with dispersion agree on the sign, and span 0.55 eV, or 16% of r²SCAN+rVV10's value. RPBE, without dispersion, has the same sign as r²SCAN+rVV10."}, {"quantity": "energy for the atom to leave as its plain halide", "definition": "[the starting surface] → [the surface without its Al atom and 3 F] + AlF₃", "eV": {"r²SCAN+rVV10": 4.39, "HSE06-D3(BJ)": 3.93, "rev-vdW-DF2": 3.69, "RPBE": 2.43, "ωB97M-V": 4.2}, "agreement": "The 4 methods with dispersion agree on the sign, and span 0.70 eV, or 16% of r²SCAN+rVV10's value. RPBE, without dispersion, has the same sign as r²SCAN+rVV10."}, {"quantity": "energy of the whole removal from this site", "definition": "[the starting surface] + 3 HCl → [the surface without its Al atom and 3 F] + AlCl₃ + 3 HF", "eV": {"r²SCAN+rVV10": 5.06, "HSE06-D3(BJ)": 4.4, "rev-vdW-DF2": 4.41, "RPBE": 3.05, "ωB97M-V": 4.86}, "agreement": "The 4 methods with dispersion agree on the sign, and span 0.66 eV, or 13% of r²SCAN+rVV10's value. RPBE, without dispersion, has the same sign as r²SCAN+rVV10."}, {"quantity": "dimerisation energy of the product", "definition": "2 AlCl₃ → (AlCl₃)₂", "eV": {"r²SCAN+rVV10": -1.44, "HSE06-D3(BJ)": -1.43, "rev-vdW-DF2": -1.26, "RPBE": -0.91, "ωB97M-V": -1.37}, "agreement": "The 4 methods with dispersion agree on the sign, and span 0.18 eV, or 12% of r²SCAN+rVV10's value. RPBE, without dispersion, has the same sign as r²SCAN+rVV10."}, {"quantity": "energy to take up the last ligand from another reagent", "definition": "[the surface with 2 Cl on its Al atom and 2 F fewer] + SiCl₄ → [the surface with 3 Cl on its Al atom and 3 F fewer] + SiFCl₃", "eV": {"r²SCAN+rVV10": 0.37, "HSE06-D3(BJ)": 0.31, "rev-vdW-DF2": 0.38, "RPBE": 0.52, "ωB97M-V": 0.34}, "agreement": "The 4 methods with dispersion agree on the sign, and span 0.07 eV, or 19% of r²SCAN+rVV10's value. RPBE, without dispersion, has the same sign as r²SCAN+rVV10."}, {"quantity": "energy of the whole removal from this site by that reagent", "definition": "[the starting surface] + 3 SiCl₄ → [the surface without its Al atom and 3 F] + AlCl₃ + 3 SiFCl₃", "eV": {"r²SCAN+rVV10": 3.43, "HSE06-D3(BJ)": 3.09, "rev-vdW-DF2": 2.97, "RPBE": 1.66, "ωB97M-V": 3.29}, "agreement": "The 4 methods with dispersion agree on the sign, and span 0.46 eV, or 13% of r²SCAN+rVV10's value. RPBE, without dispersion, has the same sign as r²SCAN+rVV10."}], "notes": ["In the search for the surface with 3 Cl on its Al atom and 3 F fewer, the learned potential met a form 0.37 eV below its own lowest, in which a ligand was no longer bonded to the reacting atom, and which DFT didn't calculate. That form was passed over, so the state may be metastable."], "states": {"about": "All of these are r²SCAN+rVV10's, unless a key names another method. An atom's number is its place in the cell, and a bonded neighbour is any atom within about 1.3 times the sum of the covalent radii. A slab's gap and edges are those of the whole thin slab at its k-points, surface states and underside included, so they aren't the material's own. Where a molecule has no bound empty level, its LUMO is a state of its box. The dipole is the whole cell's, and is positive where its positive end is on top. Numbers differ from state to state. Positions are those of the reacting atom, its ligands and their bonded neighbours, or of the atoms around a vacancy, with the vacuum along +z.", "each": [{"state": "the starting surface", "formula": "Al₂₆F₇₈", "bonded_neighbours_Å": {"Al17": "F99 1.64, F79 1.80, F37 1.80, F102 1.83, F95 1.86"}, "bonds_that_tie_it_to_the_surface_Å": {"Al17": [1.8, 1.8, 1.83, 1.86]}, "bader_charges_e": {"Al17": 2.64}, "gap_eV": {"r²SCAN+rVV10": 6.56, "HSE06-D3(BJ)": 7.94}, "band_edges_from_the_vacuum_eV": {"r²SCAN+rVV10": {"highest_filled": -9.36, "lowest_empty": -2.8}, "HSE06-D3(BJ)": {"highest_filled": -10.57, "lowest_empty": -2.63}}, "dipole_e_Å": 0.62, "positions_Å": "Al17 8.90 16.93 15.01; F37 7.12 16.92 14.73; F79 10.69 17.07 14.83; F95 8.91 18.77 14.82; F99 8.87 16.38 16.55; F102 8.98 15.66 13.69"}, {"state": "the surface with 2 Cl on its Al atom and 2 F fewer", "formula": "Al₂₆Cl₂F₇₆", "other_starts_relaxed_by_dft_lie_higher_by_eV": [0.24], "bonded_neighbours_Å": {"Al17": "F37 1.81, F79 1.81, F100 1.82, Cl103 2.08, Cl104 2.38"}, "bonds_that_tie_it_to_the_surface_Å": {"Al17": [1.81, 1.81, 1.82]}, "ligands'_bonds_to_metal_atoms_Å": ["Cl: Cl103–Al17 2.08", "Cl: Cl104–Al14 2.32, Cl104–Al17 2.38"], "rise_from_its_starting_place_Å": 0.08, "bader_charges_e": {"Al17": 2.58, "Cl103": -0.81, "Cl104": -0.8, "sum over the ligands": -1.61}, "gap_eV": {"r²SCAN+rVV10": 5.81, "HSE06-D3(BJ)": 6.68}, "dipole_e_Å": 0.67}, {"state": "the surface with 3 Cl on its Al atom and 3 F fewer", "formula": "Al₂₆Cl₃F₇₅", "other_starts_relaxed_by_dft_lie_higher_by_eV": [0.25, 0.41], "bonded_neighbours_Å": {"Al17": "F78 1.83, F37 1.83, Cl103 2.08, Cl102 2.31, Cl104 2.31"}, "bonds_that_tie_it_to_the_surface_Å": {"Al17": [1.83, 1.83]}, "ligands'_bonds_to_metal_atoms_Å": ["Cl: Cl102–Al17 2.31, Cl102–Al24 2.30", "Cl: Cl103–Al17 2.08", "Cl: Cl104–Al14 2.31, Cl104–Al17 2.31"], "rise_from_its_starting_place_Å": 0.4, "bader_charges_e": {"Al17": 2.55, "Cl102": -0.81, "Cl103": -0.81, "Cl104": -0.8, "sum over the ligands": -2.42}, "gap_eV": {"r²SCAN+rVV10": 5.8, "HSE06-D3(BJ)": 6.64}, "band_edges_from_the_vacuum_eV": {"r²SCAN+rVV10": {"highest_filled": -8.58, "lowest_empty": -2.78}, "HSE06-D3(BJ)": {"highest_filled": -9.25, "lowest_empty": -2.61}}, "dipole_e_Å": 0.63, "positions_Å": "Al14 8.85 19.79 13.20; Al17 8.81 17.07 15.42; Al24 10.07 14.56 12.54; F37 7.01 17.28 15.13; F78 10.55 17.08 14.88; Cl102 8.40 15.43 13.85; Cl103 8.90 16.30 17.34; Cl104 9.01 19.37 15.47"}, {"state": "HCl", "formula": "HCl", "bonded_neighbours_Å": {"H1": "Cl2 1.28"}, "bader_charges_e": {"H1": 0.29, "Cl2": -0.29}}, {"state": "HF", "formula": "HF", "bonded_neighbours_Å": {"H1": "F2 0.92"}, "bader_charges_e": {"H1": 0.72, "F2": -0.72}}, {"state": "the surface without its Al atom and 3 F", "formula": "Al₂₅F₇₅", "other_starts_relaxed_by_dft_lie_higher_by_eV": [0.28, 0.29, 0.43, 0.45, 0.72], "bonded_neighbours_Å": {"F36": "Al21 1.72, Al14 1.96", "F92": "Al14 1.66", "Al10": "F100 1.73, F44 1.73, F66 1.75, F70 1.76, F59 1.83", "Al14": "F92 1.66, F35 1.85, F45 1.86, F66 1.86, F89 1.87, F36 1.96", "Al21": "F26 1.71, F36 1.72, F37 1.75, F42 1.80, F75 1.82", "Al23": "F76 1.71, F97 1.73, F59 1.74, F96 1.76, F34 1.80", "F96": "Al23 1.76, Al16 1.88", "Al16": "F30 1.63, F87 1.76, F88 1.80, F81 1.87, F96 1.88"}, "gap_eV": {"r²SCAN+rVV10": 6.15, "HSE06-D3(BJ)": 7.52}, "dipole_e_Å": 0.1, "positions_Å": "Al10 11.56 5.80 13.32; Al14 8.76 7.96 13.40; Al16 12.35 1.02 14.53; Al21 5.82 6.28 13.56; Al23 10.15 2.70 12.50; F36 7.53 6.43 13.46; F92 8.89 7.92 15.05; F96 10.89 2.07 13.97"}, {"state": "AlCl₃", "formula": "AlCl₃", "bonded_neighbours_Å": {"Al1": "Cl3 2.07, Cl2 2.07, Cl4 2.07"}, "bader_charges_e": {"Al1": 2.44, "Cl2": -0.81, "Cl3": -0.81, "Cl4": -0.81}, "homo_lumo_gap_eV": {"r²SCAN+rVV10": 6.52, "HSE06-D3(BJ)": 7.15}, "positions_Å": "Al1 7.82 7.93 7.70; Cl2 9.74 7.46 7.12; Cl3 6.27 7.79 6.35; Cl4 7.44 8.53 9.64"}, {"state": "AlF₃", "formula": "AlF₃", "bonded_neighbours_Å": {"Al1": "F4 1.63, F3 1.63, F2 1.63"}, "bader_charges_e": {"Al1": 2.6, "F4": -0.87}}, {"state": "(AlCl₃)₂", "formula": "Al₂Cl₆", "other_starts_relaxed_by_dft_lie_higher_by_eV": [0.0], "bonded_neighbours_Å": {"Al1": "Cl3 2.07, Cl2 2.07, Cl4 2.26, Cl7 2.26", "Al5": "Cl8 2.07, Cl6 2.07, Cl7 2.26, Cl4 2.26"}, "bader_charges_e": {"Al1": 2.47, "Al5": 2.47, "Cl8": -0.81}}, {"state": "SiCl₄", "formula": "SiCl₄", "bonded_neighbours_Å": {"Si1": "Cl3 2.02, Cl2 2.02, Cl5 2.02, Cl4 2.02"}, "bader_charges_e": {"Si1": 3.03, "Cl5": -0.76}}, {"state": "SiFCl₃", "formula": "SiCl₃F", "bonded_neighbours_Å": {"Si1": "F2 1.57, Cl3 2.01, Cl4 2.01, Cl5 2.01"}, "bader_charges_e": {"Si1": 3.14, "F2": -0.86, "Cl5": -0.76}}]}, "run_times": ["r²SCAN+rVV10 relaxation in our DFT code, with the learned potential PET-MAD choosing the steps, 17 runs (100 to 104 atoms): 39 to 108 s each on 16 vCPUs (AMD EPYC, Intel Xeon).", "r²SCAN+rVV10 single point in our DFT code, with a search for lower electronic states, 17 runs (100 to 104 atoms): 46 to 218 s each on 16 vCPUs (AMD EPYC, AMD EPYC 9755, Intel Xeon).", "search for low forms with the learned potential PET-MAD and D3(BJ), 7 runs (100 to 104 atoms): 785 to 2,497 s each on 16 vCPUs (AMD EPYC, Intel Xeon).", "search for low forms with the learned potential PET-MAD and D3(BJ), 4 runs (100 to 104 atoms): 1,318 to 2,254 s each on 32 vCPUs (AMD EPYC).", "rev-vdW-DF2 single point in our DFT code, with a search for lower electronic states, 5 runs (100 to 104 atoms): 31 to 119 s each on 16 vCPUs (AMD EPYC, AMD EPYC 9755, Intel Xeon).", "RPBE single point in our DFT code, with a search for lower electronic states, 5 runs (100 to 104 atoms): 21 to 107 s each on 16 vCPUs (AMD EPYC, Intel Xeon).", "HSE06-D3(BJ) single point in our DFT code, with a search for lower electronic states, 2 runs (100 to 104 atoms): 11 s each on one H200.", "ωB97M-V single point in our DFT code, with a search for lower electronic states, 2 runs (100 to 104 atoms): 31 to 33 s each on one H200.", "HSE06-D3(BJ) single point in our DFT code, with a search for lower electronic states, 2 runs (104 atoms): 343 to 439 s each on 16 vCPUs (AMD EPYC 9755).", "ωB97M-V single point in our DFT code, with a search for lower electronic states, 2 runs (104 atoms): 1,184 to 1,212 s each on 16 vCPUs (AMD EPYC 9755).", "search for a molecule's low forms with the learned potential OrbMol-v2, 7 runs (2 to 7 atoms): 9 to 23 s each on 8 vCPUs (AMD EPYC).", "r²SCAN+rVV10 relaxation of a molecule in our DFT code, with the learned potential OrbMol-v2 choosing the steps, 8 runs (2 to 8 atoms): 12 to 18 s each on 16 vCPUs (AMD EPYC).", "r²SCAN+rVV10 single point of a molecule in our DFT code, with a search for lower electronic states, 8 runs (2 to 8 atoms): 29 to 50 s each on 8 vCPUs (AMD EPYC).", "rev-vdW-DF2 single point of a molecule in our DFT code, with a search for lower electronic states, 7 runs (2 to 8 atoms): 18 to 28 s each on 8 vCPUs (AMD EPYC).", "RPBE single point of a molecule in our DFT code, with a search for lower electronic states, 7 runs (2 to 8 atoms): 9 to 16 s each on 8 vCPUs (AMD EPYC).", "HSE06-D3(BJ) single point of a molecule in our DFT code, with a search for lower electronic states, 6 runs (2 to 5 atoms): 17 to 28 s each on 8 vCPUs (AMD EPYC).", "ωB97M-V single point of a molecule in our DFT code, with a search for lower electronic states, 6 runs (2 to 5 atoms): 54 to 99 s each on 8 vCPUs (AMD EPYC).", "HSE06-D3(BJ) single point in our DFT code, with a search for lower electronic states (100 atoms): 17 s on one H100.", "ωB97M-V single point in our DFT code, with a search for lower electronic states (100 atoms): 36 s on one H100.", "HSE06-D3(BJ) single point of a molecule in our DFT code, with a search for lower electronic states (8 atoms): 11 s on one H200.", "ωB97M-V single point of a molecule in our DFT code, with a search for lower electronic states (8 atoms): 18 s on one H200."]}